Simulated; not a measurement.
{"material": "amorphous SiO₂/largely crystalline HfO₂ with an oxide layer of 75% Sr and 25% In", "family": "dipole layers between amorphous silica and largely crystalline hafnia", "design": {"dopant": "Sr", "codopant": "In", "share": 25}, "added_cations_1e14_per_cm2": {"In": 1.81, "Sr": 5.44}, "method": "Learned potentials made this structure. NEP89 quenched the two films, and PET-MAD relaxed them, and then, with every mass set to 25 u, melted the middle of the stack at 5000 K, held it at 3200 K for 4.5 ps, cooled it to 1400 K in 9 ps and then to 100 K, and relaxed it. r²SCAN at 500 eV (PAW, Γ point, dipole correction) then relaxed it for up to 12 steps, towards 0.12 eV/Å. Atoms tagged 0 stayed where the potentials put them, and those tagged 2 moved as one body. The undoped stacks' and crystalline oxides' values were calculated beforehand in the DFT code, with the same PAW files. A threshold shift is the vacuum step of a blank, which is the same stack with a layer of HfO₂, less this stack's.", "check_against_measurements": "This method missed its check: for six elements, differences between mean shifts were 0.32 V off, where 0.25 was allowed and predicting no change gives 0.44. That supports a large change's direction, and not its size. The other quantities are unchecked. No measured shift was compared for In. Measured with Sr alone, in other stacks: the most negative of five caps of unknown dose (Kirsch et al., Applied Physics Letters, 2008), whose shifts were 0.25 to 0.6 V in size (Sivasubramani et al., VLSI Symposium 2007).", "limits": "There is no silicon channel, gate metal or fixed charge, and the layer was put at the interface by hand. The potentials have no explicit long-range electrostatics. PET-MAD's energies favour large dipoles more than r²SCAN's do, so it probably exaggerates differences between layers. The slab's free faces can set its gap. The melt's height is fixed by an assumed volume for each oxide, which the added thickness mostly repeats.", "note": "This is one small glass. Its step scatters from glass to glass by 0.6 to 1.2 V, depending on the layer, so only the mean of many is a prediction. A state's shares are as the DFT code divides it among the atoms, and another division would give other shares.", "zero_of_the_shifts": "The blank only adds HfO₂ to HfO₂, which should shift nothing, yet its vacuum step lies 0.26 ± 0.05 V from that of the stack with no layer, for an unknown cause. So the zero of these shifts is unsure by about that much, and those from the blank were mostly more negative than the measured ones.", "threshold_shift_of_all_cells_V": {"mean": -1.067, "standard_error": 0.08, "cells": 127, "mean_from_the_stack_with_no_layer": -0.805}, "r2SCAN": {"vacuum_step_hafnia_less_silica_eV": -0.012, "slab_gap_eV": 3.494, "highest_filled_state_shares": {"O": 0.94, "Si": 0.0, "Hf": 0.03, "Sr": 0.0, "In": 0.03}, "lowest_empty_state_shares": {"O": 0.57, "Si": 0.05, "Hf": 0.07, "Sr": 0.03, "In": 0.28}, "threshold_shift_V": -1.779, "largest_force_left_eV_per_angstrom": 0.389, "dopants": {"In": {"effective_coordination_number": 4.3, "oxygen_bond_angstrom": 2.097, "share_of_its_oxygens_on_Si": 0.38, "share_of_its_oxygens_on_Hf": 0.62}, "Sr": {"effective_coordination_number": 5.63, "oxygen_bond_angstrom": 2.545, "share_of_its_oxygens_on_Si": 0.44, "share_of_its_oxygens_on_Hf": 0.59}}, "Si_O_Si_bridges": 43, "oxygens_on_one_Si": 10, "O_O_bonds": 0}, "structure_from_the_learned_potentials": {"cell_angstrom": [10.5, 10.5, 29.0], "elements": "O O Si O Si O Si O O O O Si O Si O O Si O O O O O O Si O O O O Si O O O Si Si Si O O Si O O Si O Si O O Si Si O O Si O Si Si O Si Si O O O O O O O O O O O Si O O Si Si Hf O O Hf O Hf Hf O O O O O O Hf O Hf O O O O O Hf Hf O Hf Hf O O Hf Hf O O Hf Hf Hf O O Hf O Hf O O O O O O Hf Hf O O O Hf O Hf O O O O O O O O O O O O Hf O O O Hf Hf O Sr Sr O In Sr O In Sr O O O O O Sr O Sr", "tags": "11100011000100101010111111001111011110100100110001010000101110011011010122222211221222221121222212211121121121211122221212121121112111112112112111111111111111111", "positions_angstrom": [[0.255, 0.037, 12.251], [3.403, 5.966, 10.019], [9.73, 6.727, 9.97], [10.055, 2.446, 8.951], [4.059, 4.326, 6.001], [10.076, 6.903, 7.793], [3.632, 6.55, 11.592], [7.668, 9.992, 14.325], [9.13, 8.247, 5.914], [6.52, 6.773, 7.756], [8.006, 0.011, 5.846], [4.729, 9.212, 10.635], [5.602, 4.932, 5.935], [1.937, 6.441, 5.693], [0.751, 7.428, 9.72], [5.473, 0.71, 6.584], [6.494, 5.323, 12.281], [7.048, 4.171, 7.988], [9.45, 5.054, 13.112], [9.766, 10.467, 7.699], [9.23, 0.538, 10.25], [5.706, 8.103, 9.946], [3.693, 9.87, 9.584], [2.833, 0.749, 9.427], [6.713, 2.33, 10.143], [9.716, 7.133, 11.55], [3.003, 5.303, 5.155], [2.064, 6.485, 7.318], [0.229, 0.94, 10.962], [7.473, 1.254, 12.468], [1.86, 3.932, 9.416], [4.93, 5.761, 12.207], [3.913, 1.186, 6.428], [8.994, 6.573, 12.91], [6.367, 3.826, 9.541], [5.801, 10.385, 11.091], [2.353, 6.389, 12.521], [9.46, 9.825, 6.209], [6.874, 4.845, 10.714], [7.665, 1.368, 8.041], [1.809, 9.397, 5.951], [8.29, 7.534, 9.52], [6.841, 5.403, 6.933], [6.835, 9.361, 7.96], [7.384, 6.71, 12.531], [0.301, 3.6, 9.817], [6.793, 7.977, 8.815], [0.389, 10.054, 5.425], [3.007, 0.001, 5.718], [6.243, 1.465, 11.438], [3.948, 2.685, 5.709], [3.362, 4.596, 9.106], [1.074, 7.456, 8.154], [0.328, 6.162, 5.388], [9.141, 1.09, 8.715], [9.542, 6.713, 6.266], [3.193, 1.671, 10.723], [3.537, 4.511, 7.482], [4.738, 3.819, 9.512], [8.59, 2.032, 14.675], [9.982, 5.046, 9.895], [3.166, 1.264, 7.873], [1.465, 8.93, 7.514], [0.353, 2.644, 11.203], [3.93, 8.2, 11.619], [2.218, 7.992, 5.189], [3.532, 0.15, 12.959], [7.413, 1.048, 14.142], [8.254, 5.712, 6.153], [1.251, 0.519, 9.726], [6.946, 0.243, 7.09], [3.541, 1.678, 12.353], [9.836, 8.815, 23.407], [2.832, 2.318, 21.839], [8.081, 4.722, 23.834], [8.085, 0.908, 22.319], [9.83, 2.32, 21.836], [4.583, 0.908, 22.322], [4.638, 5.123, 18.473], [8.072, 1.381, 20.102], [2.832, 7.566, 21.822], [1.084, 9.96, 23.839], [7.653, 4.342, 16.403], [8.087, 9.964, 23.84], [9.834, 5.038, 22.02], [6.335, 8.817, 23.411], [6.333, 10.292, 22.03], [1.086, 6.153, 22.302], [9.891, 1.227, 18.05], [1.45, 3.046, 18.719], [4.581, 9.963, 23.845], [4.636, 9.455, 16.144], [9.839, 7.566, 21.82], [2.834, 3.571, 23.42], [6.333, 3.574, 23.415], [8.082, 2.278, 23.791], [2.771, 1.818, 19.587], [9.832, 3.572, 23.418], [9.835, 10.292, 22.024], [6.0, 1.53, 14.783], [4.733, 10.335, 17.857], [8.024, 5.251, 18.28], [4.585, 2.276, 23.796], [6.505, 4.109, 18.979], [6.3, 7.85, 19.6], [1.084, 0.907, 22.318], [10.158, 2.406, 19.587], [1.014, 6.45, 20.235], [1.084, 7.517, 23.778], [9.848, 7.602, 19.654], [1.084, 4.716, 23.836], [8.697, 3.972, 14.73], [2.66, 0.267, 18.251], [4.39, 8.774, 19.265], [6.334, 5.039, 22.014], [8.087, 7.524, 23.773], [6.329, 2.319, 21.835], [2.836, 5.036, 22.022], [2.745, 7.561, 19.665], [8.085, 6.157, 22.3], [8.387, 9.032, 19.807], [4.585, 4.72, 23.836], [6.275, 6.546, 18.079], [2.834, 8.814, 23.41], [1.06, 1.052, 20.32], [8.23, 0.021, 18.44], [1.08, 2.273, 23.792], [4.654, 6.425, 20.214], [9.373, 6.732, 17.867], [6.469, 1.343, 17.961], [6.336, 7.569, 21.821], [9.371, 9.484, 17.121], [4.121, 1.664, 16.706], [1.065, 8.583, 18.901], [1.298, 8.205, 16.035], [2.966, 6.255, 18.218], [4.588, 7.523, 23.773], [8.03, 6.433, 20.128], [6.138, 2.339, 19.744], [2.834, 10.291, 22.026], [0.114, 4.193, 15.354], [4.674, 0.944, 20.126], [4.584, 6.155, 22.301], [0.926, 9.744, 17.113], [2.747, 2.587, 13.391], [0.97, 6.055, 16.874], [7.69, 8.213, 15.904], [9.358, 4.095, 19.049], [3.851, 0.468, 14.995], [1.486, 8.882, 13.65], [4.527, 4.466, 16.64], [5.795, 2.916, 16.321], [8.438, 9.402, 12.107], [5.082, 2.222, 12.226], [4.213, 3.342, 19.4], [6.588, 9.285, 18.084], [9.347, 7.627, 14.042], [1.702, 0.31, 15.543], [1.27, 4.354, 13.037], [6.947, 4.374, 13.503], [1.709, 2.556, 16.322]]}, "structure_after_r2SCAN": {"cell_angstrom": [10.5, 10.5, 29.0], "elements": "O O Si O Si O Si O O O O Si O Si O O Si O O O O O O Si O O O O Si O O O Si Si Si O O Si O O Si O Si O O Si Si O O Si O Si Si O Si Si O O O O O O O O O O O Si O O Si Si Hf O O Hf O Hf Hf O O O O O O Hf O Hf O O O O O Hf Hf O Hf Hf O O Hf Hf O O Hf Hf Hf O O Hf O Hf O O O O O O Hf Hf O O O Hf O Hf O O O O O O O O O O O O Hf O O O Hf Hf O Sr Sr O In Sr O In Sr O O O O O Sr O Sr", "tags": "11100011000100101010111111001111011110100100110001010000101110011011010122222211221222221121222212211121121121211122221212121121112111112112112111111111111111111", "positions_angstrom": [[0.238, -0.01, 12.226], [3.428, 5.954, 9.955], [9.719, 6.718, 9.925], [10.055, 2.446, 8.951], [4.059, 4.326, 6.001], [10.076, 6.903, 7.793], [3.615, 6.514, 11.53], [7.59, 10.003, 14.359], [9.13, 8.247, 5.914], [6.52, 6.773, 7.756], [8.006, 0.011, 5.846], [4.733, 9.25, 10.7], [5.602, 4.932, 5.935], [1.937, 6.441, 5.693], [0.755, 7.422, 9.712], [5.473, 0.71, 6.584], [6.451, 5.308, 12.202], [7.048, 4.171, 7.988], [9.453, 5.122, 13.098], [9.766, 10.467, 7.699], [9.224, 0.536, 10.242], [5.717, 8.147, 9.953], [3.718, 9.892, 9.605], [2.824, 0.732, 9.397], [6.818, 2.372, 10.139], [9.683, 7.151, 11.488], [3.003, 5.303, 5.155], [2.064, 6.485, 7.318], [0.229, 0.914, 10.956], [7.476, 1.294, 12.509], [1.852, 3.937, 9.394], [4.882, 5.711, 12.171], [3.913, 1.186, 6.428], [8.944, 6.609, 12.835], [6.376, 3.828, 9.519], [5.895, 10.409, 11.041], [2.301, 6.318, 12.406], [9.46, 9.825, 6.209], [6.847, 4.912, 10.631], [7.665, 1.368, 8.041], [1.809, 9.397, 5.951], [8.291, 7.527, 9.468], [6.841, 5.403, 6.933], [6.835, 9.361, 7.96], [7.329, 6.687, 12.5], [0.304, 3.594, 9.828], [6.793, 7.977, 8.815], [0.389, 10.054, 5.425], [3.007, 0.001, 5.718], [6.305, 1.492, 11.409], [3.948, 2.685, 5.709], [3.368, 4.561, 9.1], [1.074, 7.456, 8.154], [0.328, 6.162, 5.388], [9.141, 1.09, 8.715], [9.542, 6.713, 6.266], [3.18, 1.792, 10.562], [3.537, 4.511, 7.482], [4.75, 3.777, 9.478], [8.256, 2.104, 14.886], [9.976, 5.038, 9.868], [3.166, 1.264, 7.873], [1.465, 8.93, 7.514], [0.365, 2.621, 11.203], [3.931, 8.142, 11.588], [2.218, 7.992, 5.189], [3.613, 0.065, 12.568], [7.249, 1.043, 14.17], [8.254, 5.712, 6.153], [1.254, 0.475, 9.727], [6.946, 0.243, 7.09], [3.587, 1.637, 12.144], [9.578, 8.97, 23.138], [2.574, 2.473, 21.569], [7.823, 4.877, 23.564], [7.827, 1.063, 22.049], [9.572, 2.475, 21.566], [4.325, 1.063, 22.052], [4.541, 5.269, 18.167], [7.781, 1.503, 19.834], [2.575, 7.721, 21.552], [0.826, 10.115, 23.57], [7.899, 5.082, 16.138], [7.829, 10.119, 23.57], [9.576, 5.194, 21.75], [6.077, 8.972, 23.142], [6.075, 10.448, 21.76], [0.828, 6.309, 22.032], [9.3, 1.691, 17.739], [1.14, 3.132, 18.363], [4.323, 10.118, 23.575], [4.074, 9.465, 15.954], [9.581, 7.721, 21.55], [2.577, 3.726, 23.15], [6.076, 3.73, 23.146], [7.824, 2.433, 23.522], [2.484, 1.95, 19.278], [9.574, 3.727, 23.148], [9.578, 10.448, 21.754], [5.719, 1.394, 14.589], [4.402, 10.419, 17.566], [7.852, 5.484, 18.152], [4.327, 2.431, 23.526], [6.382, 4.263, 18.806], [6.112, 8.064, 19.353], [0.826, 1.062, 22.048], [9.822, 2.601, 19.372], [0.783, 6.546, 19.943], [0.826, 7.673, 23.508], [9.67, 7.868, 19.441], [0.826, 4.871, 23.566], [8.57, 4.065, 14.648], [2.374, 0.373, 18.022], [4.165, 8.896, 19.006], [6.076, 5.194, 21.744], [7.829, 7.679, 23.504], [6.071, 2.474, 21.565], [2.578, 5.191, 21.752], [2.596, 7.588, 19.429], [7.827, 6.312, 22.03], [8.093, 9.219, 19.539], [4.328, 4.876, 23.566], [6.126, 6.751, 17.856], [2.576, 8.97, 23.14], [0.751, 1.25, 20.034], [7.955, 0.202, 18.141], [0.822, 2.428, 23.523], [4.45, 6.532, 19.939], [9.225, 6.984, 17.725], [6.113, 1.512, 17.657], [6.078, 7.724, 21.552], [9.358, 9.659, 17.027], [3.616, 1.714, 16.342], [0.969, 8.712, 18.755], [1.033, 7.694, 15.867], [2.814, 6.292, 17.948], [4.33, 7.678, 23.504], [7.815, 6.661, 19.909], [5.854, 2.479, 19.462], [2.576, 10.446, 21.756], [0.032, 3.991, 15.218], [4.38, 1.108, 19.865], [4.326, 6.31, 22.031], [0.848, 9.315, 16.786], [2.743, 2.384, 13.268], [0.66, 5.5, 17.225], [7.748, 8.084, 15.832], [9.339, 4.412, 18.845], [3.419, 0.464, 14.664], [1.3, 8.498, 13.488], [4.753, 4.676, 16.311], [5.291, 2.813, 15.983], [8.406, 9.452, 12.141], [5.084, 2.274, 12.07], [3.994, 3.472, 18.988], [6.343, 9.462, 17.756], [9.292, 7.752, 13.879], [1.416, -0.106, 15.157], [1.318, 4.305, 13.188], [6.885, 4.274, 13.349], [0.715, 1.965, 16.219]]}, "run_times": ["melt and quench of 2 cells with the learned potential PET-MAD, 64 runs (161 atoms): 3,834 to 8,552 s each on 4 vCPUs (AMD EPYC).", "r²SCAN relaxation, 128 runs (161 atoms): 103 to 1,333 s each on 16 vCPUs (AMD EPYC, Intel Xeon).", "HSE06 single point, 4 runs (161 atoms): 414 to 574 s each on 16 vCPUs (AMD EPYC)."]}